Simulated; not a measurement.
{"formula": "PuFeC2", "space_group": "P4/nmm", "property": "plasma frequency and Fermi velocity", "method": {"name": "r²SCAN", "program": "The DFT code and BoltzTraP2 26.3.1", "known_error": "In our tests on 28 metals, its plasma frequencies missed the measured ones by 13% in the median and were mostly too high, most of all in the magnets Fe and FeSn, at 1.7 and 2.6 times the measured."}, "notes": ["BoltzTraP2 interpolated the bands from 770 irreducible k-points. The sums over the Fermi surface are at 300 K, without spin–orbit coupling, averaged over magnetic domains. The plasma frequency is Drude's, unscreened. All electrons are taken to have one mean free path λ, which isn't calculated. Correlations that make electrons heavier are left out.", "In reality an actinide's 5f bands are much changed by spin–orbit coupling and by correlation, which are left out, so these figures are only a rough guide wherever those bands reach the Fermi level.", "These are the figures of the magnetic order that is given, and can change much with that order.", "The remaining notes are on the crystal's structure and ground state.", "A real form can lie above another if it is made at high pressure or temperature. DFT can also misrank two forms, as r²SCAN puts rutile above anatase, and hcp Co above bcc.", "r²SCAN puts the magnetic metals Cr, Fe and Co too low in energy beside many of their compounds, so one that has been made can seem unstable, most of all where that element is among its competing phases.", "A partly filled 5f shell has several states in r²SCAN, and a calculation can end in one that is up to 0.1 eV per atom above the lowest, with another gap and another ranking of the magnetic orders. In our tests, r²SCAN's volumes for metals with moments on plutonium ran from 6% too small to 10% too large.", "The ground state's moments on plutonium are the spins alone, without the orbital moments that spin–orbit coupling brings. The real moments on plutonium, and their order, may be quite different, and in many such metals they vanish.", "DFT can miss strong correlation in the 5f bands of plutonium, so the real states at the Fermi level may be quite different.", "r²SCAN can give a metal moments that are too large, or that the real one lacks, and can choose the wrong order."], "caution": "The crystal's structure or ground state is in some doubt; see the notes after the results.", "structure": {"origin_choice": 2, "cell": {"a": 3.53, "c": 7.599}, "sites": [["Pu", "2c", 0.25, 0.25, 0.3325], ["Fe", "2a", 0.75, 0.25, 0], ["C", "2c", 0.25, 0.25, 0.646], ["C", "2c", 0.25, 0.25, 0.8343]], "relaxed_in": "r²SCAN", "starting_structure": "a calculated one from the Materials Project"}, "values": {"plasma_frequency_eV": 1.22, "rms_fermi_velocity_1e5_m_per_s": 1.28, "resistivity_times_mean_free_path_1e-16_ohm_m2": 46.7, "lowest_plasma_frequency_eV": 1.14, "highest_plasma_frequency_eV": 1.36, "resistivity_times_mean_free_path_along_best_axis_1e-16_ohm_m2": 38.2, "resistivity_times_mean_free_path_along_worst_axis_1e-16_ohm_m2": 52.5}, "ground_state": {"method": "r²SCAN", "program": "dft", "energy_above_hull_meV_per_atom": 90, "magnetic_order": "antiferromagnetic"}, "notes_on_the_results": {"notes": ["The plasma frequency is 1.14 eV in the ab plane and 1.36 along c, with a root mean square of 1.22. On their own k-mesh, these sums have 0.41 states per eV and atom at the Fermi level.", "The resistivity times λ is 52.5 × 10⁻¹⁶ Ω m² in the ab plane and 38.2 along c, with a harmonic mean of 46.7.", "The remaining notes are on the crystal's structure and ground state.", "Another structure of this formula, one built by analogy in space group Amm2, lies 20 meV per atom below the crystal.", "In its magnetic order, a distortion strains the crystal by up to 2.0% and shifts atoms by up to 0.04 Å, which is averaged out in the structure that is given."]}, "run_times": {"this_property": ["r²SCAN single point with band energies, 6 runs (16 atoms, 480 k-points, spin-polarised): from 67 s (bands at 112 k-points) to 1.7 min (bands at 385 k-points) on 16 vCPUs (AMD EPYC), summing to 8.8 min.", "BoltzTraP2, band interpolation and Boltzmann transport, 3 runs (16 atoms, 16 bands): from 10 s (112 irreducible k-points) to 11 s (770 irreducible k-points) on 4 vCPUs (Intel Xeon), summing to 31 s.", "Together these used 2.4 vCPU-hours."]}}